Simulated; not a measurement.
{"formula": "Na2U(PO4)2", "space_group": "P-3", "property": "relaxed structure and formation energy", "method": {"name": "r²SCAN+U (U = 1 eV on uranium)", "program": "dft", "known_error": "On oxides and halides of Ce and uranium in our tests, it missed measured formation enthalpies by 0.04 eV per atom on average."}, "notes": ["A learned potential took the relaxation's first steps, and DFT finished it. No distortion of lower symmetry was looked for, except any that an order of spins or orbitals brings, so the crystal may be unstable against one.", "The values with spin–orbit coupling rest on a further run, with no atom moved and the spins started along c. All the others leave it out.", "The hull is built from a list of measured and predicted phases of these elements, in the same method. Most of those were relaxed by a learned potential and then loosely by DFT, which in a few left the potential's cell as it was.", "The energies of the metals with a U, and of O₂, F₂ and Cl₂, each have a shift that is fitted to measured formation enthalpies.", "A label such as O1 counts that element's sites, in the structure's order.", "Our list of phases has no other structure of this formula, so none was compared.", "The moments on uranium are the spins alone, without the orbital moment, which opposes the spin and is usually as large or larger. The real moments on uranium, and their order, may be quite different, or they may vanish.", "Uranium has no stable isotope, so this crystal is radioactive.", "The formation energy isn't corrected for spin–orbit coupling.", "In our tests on UO₂, CeO₂ and CeF₃, the gap in r²SCAN+U was about 1 to 3 eV too narrow (against the measured gaps in Chen and Kaltsoyannis, J. Phys. Chem. C 126, 11426, 2022; Lukens et al., Chemical Science, 2023; and Itoh et al., Journal of Luminescence, 2009).", "With spin–orbit coupling a gap in r²SCAN+U is usually too narrow, so it needn't be nearer the real one than the gap without.", "r²SCAN+U can choose the wrong magnetic order, or give one to a crystal that really has none."], "caution": "Some of these results are doubtful; see the notes after them.", "structure": {"cell": {"a": 5.055, "c": 8.717}, "sites": [["Na", "2d", "1/3", "2/3", 0.3506], ["U", "1a", 0, 0, 0], ["P", "2d", "1/3", "2/3", 0.7755], ["O", "2d", "1/3", "2/3", 0.6038], ["O", "6g", 0.0488, 0.3771, 0.84]], "relaxed_in": "r²SCAN+U (U = 1 eV on uranium)", "before_relaxation": {"source": "a calculated one, made by putting other elements into a structure from the Materials Project or the Crystallography Open Database and relaxing it with the learned potential PET-OMat", "space_group": "P-3", "cell": {"a": 5.179, "c": 8.684}, "sites": [["Na", "2d", "1/3", "2/3", 0.3473], ["U", "1a", 0, 0, 0], ["P", "2d", "1/3", "2/3", 0.7772], ["O", "2d", "1/3", "2/3", 0.6035], ["O", "6g", 0.059, 0.3755, 0.842]]}}, "values": {"formation_energy_eV_per_atom": -2.801, "energy_above_hull_meV_per_atom": 9, "band_gap_eV": 2.15, "gap_is_direct": true, "least_direct_gap_eV": 2.15, "density_g_per_cm3": 4.08, "volume_Å3_per_atom": 14.84, "magnetic_order": "ferromagnetic", "kind_of_order_is_decided_in_this_method": false, "net_moment_μB_per_formula_unit": 2.0, "band_gap_with_spin_orbit_eV": 1.8, "dimensions_of_bonding": 3, "is_polar": false, "nearest_neighbours_Å": {"P–O": 1.5, "Na–O": 2.21, "U–O": 2.27}, "neighbours": {"Na": "7 O (1 at 2.21, 3 at 2.47 and 3 at 2.95 Å)", "U": "6 O at 2.27 Å [UO₆ octahedron, angles 86 to 94°]", "P": "4 O (1 at 1.50 and 3 at 1.56 Å)", "O1": "1 P at 1.50 Å and 4 Na (1 at 2.21 and 3 at 2.95 Å)", "O2": "1 P at 1.56 Å, 1 U at 2.27 Å and 1 Na at 2.47 Å"}, "shortest_distances_of_other_pairs_Å": {"Na–P": 3.12, "Na–Na": 3.91}, "lowest_mixture_of_other_formulas": [{"formula": "Na4P2O7", "space_group": "P2_12_12_1", "share_of_atoms": 0.5, "formation_energy_eV_per_atom": -2.502, "structure_is_from": "the Materials Project"}, {"formula": "U2O(PO4)2", "space_group": "Cmce", "share_of_atoms": 0.5, "formation_energy_eV_per_atom": -3.119, "structure_is_from": "the Materials Project"}], "energy_above_that_mixture_meV_per_atom": 9}, "notes_on_the_results": {"notes": ["The lowest orders that were compared lie within 1 meV per magnetic atom of each other, so in this method the crystal would order only below about 10 K, if at all, unless other pairs of spins couple more strongly.", "Through its 7 O, Na shares edges with 3 Na and 3 P, and corners with 6 Na, 3 U and 1 P. Through its 6 O, U shares corners with 6 Na and 6 P. Through its 4 O, P shares edges with 3 Na, and corners with 1 Na and 3 U.", "The formation energy is relative to bcc Na, uranium's fitted energy, black P (measured enthalpies usually start from red P or else from white P, which lies higher) and O₂'s fitted energy.", "The magnetic order is undecided, since the lowest states are too close to rank with confidence.", "Occupations of the f shells' natural orbitals, out of 1 for each spin, with U = 1 eV on uranium: U, majority 1.00, 0.99, 0.12 × 2, 0.07, 0.04 × 2 and minority 0.09 × 2, 0.08, 0.04 × 2, 0.02, 0.00. These 5f orbitals are found without spin–orbit coupling, which would mix them, so the real states are combinations of them.", "The electrons with a U may settle in several states, and this is the lowest that a search found in this cell.", "The band gap is direct, at L. Both edges of the gap belong to the majority spin. The valence bands are as high at K, to within 0.01 eV."]}, "run_times": {"relaxation_and_ground_state": ["r²SCAN+U single point, 7 runs: from 8 s (13 atoms, 36 k-points, light settings) to 30 s (13 atoms, 48 k-points, spin-polarised) on 4 vCPUs, summing to 2.4 min.", "r²SCAN+U single point, 5 runs (spin-polarised): from 10 s (26 atoms, 18 k-points, light settings) to 23 s (13 atoms, 243 k-points) on 16 vCPUs, summing to 79 s.", "r²SCAN+U search for the lowest filling of the orbitals, 2 runs (13 atoms, 18 k-points, spin-polarised, light settings): 21 to 26 s each on 4 vCPUs (Intel Xeon).", "r²SCAN+U relaxation (13 atoms, 48 k-points, spin-polarised, 7 steps): 65 s on 16 vCPUs (Intel Xeon).", "r²SCAN+U single point with band energies, 2 runs (13 atoms, 288 k-points, spin-polarised): 14 s (bands at 73 k-points) and 14 s (bands at 54 k-points) on 16 vCPUs (AMD EPYC).", "r²SCAN+U single point with band energies (13 atoms, 36 k-points, bands at 16 k-points, spin-polarised): 18 s on 4 vCPUs (Intel Xeon).", "r²SCAN+U+SOC single point with band energies, 2 runs (13 atoms, 36 k-points): 21 s (bands at 16 k-points) and 2.0 min (with a search for the band edges over many further k-points) on 16 vCPUs.", "Together these used 98 vCPU-minutes."]}}